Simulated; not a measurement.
{"formula": "CaPdPb", "space_group": "P-62m", "property": "Bader charges", "method": {"name": "r²SCAN, with Bader's analysis of the density", "program": "our DFT code", "known_error": "In our tests on over 100 crystals, our DFT code's and VASP's mean charges of an element differed by 0.01 e in the median, and by about 0.3 e at most, in perchlorates, where our DFT code's match a calculation with all the electrons."}, "notes": ["Sites are numbered by element in the order of the structure's list, and are given only where an element's atoms differ by 0.05 e or more.", "A Bader charge is not an oxidation state: in a salt it's usually smaller, and in an alloy it also counts how the atoms share the space.", "Our own script averages the atoms' charges, and gives any maximum of the density on a bond between two like atoms of a non-metal or metalloid to those atoms.", "Electrons between the atoms, as in an electride, count as an atom's unless the density has a maximum there.", "The values leave out spin–orbit coupling.", "The remaining notes are on the crystal's structure and ground state.", "A real form can lie above another if it is made at high pressure or temperature. DFT can also misrank two forms, as r²SCAN puts rutile above anatase, and hcp Co above bcc."], "caution": "The crystal's structure or ground state is in some doubt; see the notes after the results.", "values": {"mean_charges_e": {"Ca": 1.37, "Pd": -1.0, "Pb": -0.37}, "charges_of_unlike_sites_e": {"Pd1": -0.76, "Pd2": -1.12}, "mean_basin_volumes_Å3": {"Ca": 13.9, "Pd": 26.1, "Pb": 29.7}}, "structure": {"cell": {"a": 7.925, "c": 3.842}, "sites": [["Ca", "3f", 0.3977, 0, 0], ["Pd", "1a", 0, 0, 0], ["Pd", "2d", "1/3", "2/3", 0.5], ["Pb", "3g", 0.7283, 0, 0.5]], "relaxed_in": "r²SCAN", "starting_structure": "a measured one from the Crystallography Open Database"}, "ground_state": {"method": "r²SCAN", "program": "our DFT code", "energy_above_hull_meV_per_atom": 6, "magnetic_order": "none"}, "notes_on_the_results": {"notes": ["The remaining notes are on the crystal's structure and ground state.", "The crystal lies 6 meV per atom above another structure of this formula, one from the Materials Project in space group Pnma."]}, "run_times": {"this_property": ["Our DFT code, r²SCAN single point with Bader charges (9 atoms, 637 k-points): 46 s on 4 vCPUs (AMD EPYC)."]}}